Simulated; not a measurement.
{"formula": "Rb4Ce3ScSe8", "space_group": "R-3m", "property": "magnetic ordering temperature, exchange couplings and magnons", "method": {"name": "r²SCAN+rVV10 fit to collinear orders' energies, with a classical Monte Carlo", "program": "The DFT code and UppASD 6.0.2", "known_error": "Our tests had too few crystals with such spins to give its error."}, "notes": ["These values belong to the calculated collinear order, which may well not be the real one, and another order would have others.", "The couplings are from the energies of collinear orders, with the relaxed crystal held. 11 runs were made, in cells of up to 32 atoms. The k-meshes have 24 to 50 points.", "The Curie–Weiss temperature is much rougher than an ordering temperature, and can have the wrong sign where couplings compete.", "With the same couplings, quantum spins S would have mean-field and Curie–Weiss temperatures (S + 1)/S times as large as these classical ones.", "The remaining notes are on the crystal's structure and ground state.", "r²SCAN leaves the 4f electron of trivalent Ce at the Fermi level, which can make an insulator a metal. A partly filled 4f shell has several states in r²SCAN, and a calculation can end in one that is up to 0.1 eV per atom above the lowest.", "Beside the open 4f shell of trivalent Ce, Eu or Yb, the gap in r²SCAN+rVV10 usually opens at the 4f levels, and was 4 to 8 times too narrow in our tests on five oxides.", "r²SCAN+rVV10 can choose the wrong magnetic order, or give one to a crystal that really has none."], "caution": "Some of these results are doubtful; see the notes after them.", "values": {"curie_temperature_K": null}, "structure": {"cell": {"a": 8.594, "c": 23.644}, "sites": [["Rb", "3a", 0, 0, 0], ["Rb", "9e", 0.5, 0, 0], ["Ce", "9d", 0.5, 0, 0.5], ["Sc", "3b", 0, 0, 0.5], ["Se", "6c", 0, 0, 0.2354], ["Se", "18h", 0.1571, 0.8429, 0.5654]], "relaxed_in": "r²SCAN+rVV10", "starting_structure": "a calculated one from the Alexandria database"}, "ground_state": {"method": "r²SCAN+rVV10", "program": "dft", "energy_above_hull_meV_per_atom": 21, "magnetic_order": "ferromagnetic", "kind_of_order_is_decided_in_this_method": false}, "notes_on_the_results": {"notes": ["Those differ slightly, which adds to the error of any difference between the runs, and can by itself fail a check.", "The fit is too poor for any of the figures below to be given as a value. Such a misfit comes from couplings of more than two spins, from orbitals that are filled differently in different orders, or from longer couplings than could be fitted.", "They are fitted to E = −Σ J e·e over pairs of unit vectors, so a positive J favours parallel spins. There are 5 couplings, out to 8.6 Å, which take in those of longer bonds. Of the couplings, 4 are too small to tell from none, and taken as none. The fit misses the energies by 0.17 meV per spin, where those energies span 0.82 meV per spin. The spins are Ce 1.0 μB, by the orders' net moments. Spin–orbit coupling is left out, and the functional describes the f moments of Ce badly, so what follows may be far from the truth.", "The chief couplings in meV, each with the first atom's number of such neighbours: Ce–Ce −0.32 (2 at 8.59 Å).", "All of one atom's couplings add up to: Ce −0.65 meV.", "Cooled in UppASD, the model ends in a spiral or canted state, 0.62 meV per spin below this order. In that state the Ce–Ce pairs at 8.59 Å that are parallel in this order have a mean cosine of −0.92.", "In a classical Monte Carlo (UppASD) the cooled state orders at 0.11 K, against 2.5 K in mean field. That state isn't the collinear order that was calculated. In one direction its order has next to no stiffness, since its layers or chains are hardly coupled or since couplings cancel, and a lone layer or chain of such spins never quite orders. So the Monte Carlo's figure is only an estimate: the temperature at which the order spreads across the finite sample that was simulated, or across one of its layers. Whether and where the real crystal orders would depend on its anisotropy and on quantum fluctuations, which are left out. The Curie–Weiss temperature is −2.5 K for these classical spins.", "The remaining notes are on the crystal's structure and ground state.", "The magnetic order is undecided, since the lowest states are too close to rank with confidence.", "The gap depends on the order: in r²SCAN+rVV10 and on the same k-points, another state, with opposed spins and no net moment, has a gap that is 0.05 eV wider."]}, "run_times": {"this_property": ["r²SCAN+rVV10 single point, 10 runs (spin-polarised): from 58 s (16 atoms, 50 k-points) to 20 min (32 atoms, 25 k-points) on 16 vCPUs (Intel Xeon), summing to 70 min.", "r²SCAN+rVV10 single point (32 atoms, 24 k-points, spin-polarised): 1.7 min on 16 vCPUs (Intel Xeon).", "UppASD, classical Heisenberg Monte Carlo temperature scan with the model's ground state (3 spins and 3 couplings per cell, supercells of some thousands of spins): 3.5 min on 16 vCPUs (AMD EPYC).", "Together these used 20 vCPU-hours."]}}